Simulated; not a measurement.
{"title": "Al in place of Ge, by its depth in H-covered Ge(111)", "sort": "surface segregation", "process": "epitaxy on Ge from the vapour, or its doping, pretreatment or contamination", "equation": "Al (deep) + Ge (shallow) → Al (shallow) + Ge (deep)", "surface": "H-covered Ge(111): unreconstructed. Each dangling bond bears H.", "series": [{"series": "surface segregation, as the dopant changes (crystal: Ge; face: (111); cover: H)", "what_changes": "the dopant", "here": "Al"}, {"series": "surface segregation, as the crystal changes (dopant: Al; face: (111); cover: H)", "what_changes": "the crystal", "here": "Ge"}, {"series": "surface segregation, as the face changes (dopant: Al; crystal: Ge; cover: H)", "what_changes": "the face", "here": "(111)"}], "method": {"slab": "The slab has 12 atomic layers, and was built at the bulk's r²SCAN+rVV10 lattice constants. Its lowest two layers are held, as is the underside's ending of H. The top's reconstruction and cover were chosen, and weren't tested against others. The dopant was relaxed from the lattice's sites. No other form, such as an interstitial, was searched for. For this record DFT relaxed all but the 27 held atoms of the slab's 126 (AlGe₁₀₇H₁₈), in a periodic cell of 12.00 by 12.00 Å at 120° (1.25 nm²) that is 32.5 Å high.", "dft": "Plane-wave PAW DFT in our DFT code, with a cutoff of 510 eV (around which the plane waves fade out), a 2×2 mesh of k-points shifted from Γ by 0.5 and 0.5 of a step, Gaussian smearing of 0.02 eV and a dipole correction. Each gas is one molecule in a box, at the same cutoff. Structures were converged on r²SCAN+rVV10's own forces, to 0.03 eV/Å unless a doubt says otherwise, by our optimiser, in which a learned potential only chooses the next point. Each energy is then a single point with a search for lower electronic states, magnetic ones included. The values in HSE06-D3(BJ), rev-vdW-DF2 and RPBE are such single points on r²SCAN+rVV10's structures, and not those methods' own minima or saddles. RPBE has no dispersion term, so can put a state that dispersion binds, as it does a large adsorbed molecule, far too high.", "search": "Each slab was relaxed by DFT from the built lattice, with no search for rebuilt forms, so a lower form may exist."}, "known_errors": ["This sort of step missed our check against measurements. Against 6 measured segregation enthalpies on Si(001) and Ge(001), r²SCAN+rVV10 was off by 0.29 eV on average (53% of their mean size), and too low in 4. On the same structures the error was 0.30 eV (53%) in HSE06-D3(BJ), 0.26 eV (47%) in rev-vdW-DF2, 0.28 eV (51%) in RPBE. Of 9 differences over 0.3 eV between those cases, r²SCAN+rVV10 had the right sign in 8, and was off by 0.39 eV (72%) on average. The references are all one laboratory's, from growth that may not have reached equilibrium, and no compound was checked.", "On our structures, mostly of non-metals, VASP's single points repeated 133 of r²SCAN+rVV10's barriers to 0.008 eV on average (1% of their mean size), and 159 reaction energies to 0.012 eV (1%). A finer k-mesh moved such values by under 0.01 eV on average (under 1%), and by 0.17 eV at most.", "Segregation energies can depend more on the k-mesh than that average, where the dopant gives a carrier. A dopant can also give its carrier to the surface's own states, and its energy then needn't have levelled off by the deep reference's layer.", "Energies are electronic ones, extrapolated to no smearing, with no zero-point, thermal or entropy terms and no spin–orbit coupling. They hold for this slab and coverage, and the slab's size wasn't varied for this case."], "values": [{"quantity": "segregation energy to the top atomic layer", "definition": "The neutral slab's energy with the Al atom there, less that with it in the eighth atomic layer, so it's negative where the shallower site is favoured. There is one Al atom to 125 Å² of the face, so neither state is the dilute bulk's. In a covered site the Al atom starts bonded to that site's H.", "eV": {"r²SCAN+rVV10": 0.12, "HSE06-D3(BJ)": 0.14, "rev-vdW-DF2": 0.09, "RPBE": 0.12}, "agreement": "The slab's 3 methods with dispersion agree on the sign, and span 0.05 eV, or 42% of r²SCAN+rVV10's value. RPBE, without dispersion, has the same sign as r²SCAN+rVV10."}, {"quantity": "segregation energy to the second atomic layer", "definition": "As for the value before, at this site.", "eV": {"r²SCAN+rVV10": 0.07, "HSE06-D3(BJ)": 0.09, "rev-vdW-DF2": 0.06, "RPBE": 0.07}, "agreement": "The slab's 3 methods with dispersion agree on the sign, and span 0.03 eV. RPBE, without dispersion, has the same sign as r²SCAN+rVV10."}, {"quantity": "segregation energy to the third atomic layer", "definition": "As for the value before, at this site.", "eV": {"r²SCAN+rVV10": 0.02, "HSE06-D3(BJ)": 0.02, "rev-vdW-DF2": 0.02, "RPBE": 0.01}, "agreement": "The slab's 3 methods with dispersion agree on the sign, and span 0.00 eV."}, {"quantity": "segregation energy to the fourth atomic layer", "definition": "As for the value before, at this site.", "eV": {"r²SCAN+rVV10": 0.03, "HSE06-D3(BJ)": 0.03, "rev-vdW-DF2": 0.02, "RPBE": 0.02}, "agreement": "The slab's 3 methods with dispersion agree on the sign, and span 0.01 eV."}, {"quantity": "segregation energy to the top atomic layer, with that site's H gone to the gas as ½ H₂", "definition": "The energy of the slab with a bare Al atom in its top layer and of half a H₂ molecule, less that of the wholly covered slab with the Al atom in the eighth atomic layer.", "eV": {"r²SCAN+rVV10": 0.39, "HSE06-D3(BJ)": 0.19, "rev-vdW-DF2": 0.5, "RPBE": 0.51}, "agreement": "The slab's 3 methods with dispersion agree on the sign, and span 0.31 eV, or 79% of r²SCAN+rVV10's value. RPBE, without dispersion, has the same sign as r²SCAN+rVV10."}], "notes": ["In HSE06-D3(BJ) the total moment of 5 of the states doesn't fit the number of electrons, since levels are partly filled over the k-points. A state with a gap may lie lower in that method."], "states": {"about": "All of these are r²SCAN+rVV10's, unless a key names another method. An atom's number is its place in the cell, and a bonded neighbour is any atom within about 1.3 times the sum of the covalent radii, which at a saddle can be a mere contact. Bader's charges are left out where their basins were doubtful, and on a slab with covalent bonds between like atoms, where their signs can mislead. Löwdin's are on another scale, and are too positive by the electrons that their orbitals miss, as their mean shows. A slab's gap and edges are those of the whole thin slab at its k-points, surface states and underside included, so they aren't the material's own. Those points omit Γ, so they can overstate even the slab's gap, and serve only to compare states. Where a molecule has no bound empty level, its LUMO is a state of its box. The dipole is the whole cell's, and is positive where its positive end is on top.", "each": [{"state": "Al in the top atomic layer", "formula": "AlGe₁₀₇H₁₈", "forms_relaxed_by_dft": 1, "bonded_neighbours_Å": {"Al5": "H125 1.59, Ge17 2.46, Ge14 2.49, Ge18 2.49"}, "loewdin_charges_e": {"Al5": 0.27, "mean of all atoms": 0.03}, "gap_eV": {"r²SCAN+rVV10": 0.0, "HSE06-D3(BJ)": 0.0}, "dipole_e_Å": -0.31, "positions_Å": "Al5 2.02 5.77 24.94; Ge14 2.03 3.51 23.90; Ge17 0.08 6.88 23.91; Ge18 3.98 6.88 23.90; H125 2.03 5.76 26.53"}, {"state": "Al in the second atomic layer", "formula": "AlGe₁₀₇H₁₈", "forms_relaxed_by_dft": 1, "bonded_neighbours_Å": {"Al14": "Ge2 2.44, Ge5 2.46, Ge1 2.46, Ge23 2.50"}, "loewdin_charges_e": {"Al14": 0.16, "mean of all atoms": 0.03}, "gap_eV": {"r²SCAN+rVV10": 0.0, "HSE06-D3(BJ)": 0.0}, "dipole_e_Å": -0.23, "positions_Å": "Ge1 -0.02 2.28 24.75; Ge2 4.04 2.28 24.75; Ge5 2.01 5.81 24.75; Al14 2.03 3.45 24.04; Ge23 2.01 3.46 21.55"}, {"state": "Al in the third atomic layer", "formula": "AlGe₁₀₇H₁₈", "forms_relaxed_by_dft": 1, "bonded_neighbours_Å": {"Al23": "Ge31 2.44, Ge14 2.45, Ge32 2.46, Ge28 2.46"}, "loewdin_charges_e": {"Al23": 0.14, "mean of all atoms": 0.03}, "gap_eV": {"r²SCAN+rVV10": 0.0, "HSE06-D3(BJ)": 0.0}, "dipole_e_Å": -0.14, "positions_Å": "Ge14 2.02 3.45 23.95; Al23 2.01 3.46 21.50; Ge28 2.02 1.16 20.60; Ge31 0.04 4.59 20.61; Ge32 4.01 4.60 20.60"}, {"state": "Al in the fourth atomic layer", "formula": "AlGe₁₀₇H₁₈", "forms_relaxed_by_dft": 1, "bonded_neighbours_Å": {"Al31": "Ge23 2.43, Ge40 2.44, Ge26 2.46, Ge22 2.46"}, "loewdin_charges_e": {"Al31": 0.14, "mean of all atoms": 0.03}, "gap_eV": {"r²SCAN+rVV10": 0.0, "HSE06-D3(BJ)": 0.0}, "dipole_e_Å": -0.09, "positions_Å": "Ge22 -1.99 3.46 21.45; Ge23 2.00 3.47 21.45; Ge26 0.01 6.92 21.45; Al31 0.02 4.61 20.61; Ge40 0.00 4.62 18.16"}, {"state": "Al in the eighth atomic layer", "formula": "AlGe₁₀₇H₁₈", "forms_relaxed_by_dft": 1, "bonded_neighbours_Å": {"Al68": "Ge56 2.43, Ge77 2.44, Ge55 2.45, Ge59 2.46"}, "loewdin_charges_e": {"Al68": 0.14, "mean of all atoms": 0.03}, "gap_eV": {"r²SCAN+rVV10": 0.0, "HSE06-D3(BJ)": 0.0}, "dipole_e_Å": 0.05, "positions_Å": "Ge55 0.01 2.31 14.90; Ge56 3.99 2.31 14.90; Ge59 2.00 5.77 14.90; Al68 2.01 3.46 14.07; Ge77 2.00 3.46 11.63"}, {"state": "Al in the top atomic layer, without that site's H", "formula": "AlGe₁₀₇H₁₇", "forms_relaxed_by_dft": 1, "bonded_neighbours_Å": {"Al5": "Ge14 2.40, Ge18 2.40, Ge17 2.40"}, "loewdin_charges_e": {"Al5": 0.37, "mean of all atoms": 0.03}, "gap_eV": {"r²SCAN+rVV10": 0.97, "HSE06-D3(BJ)": 1.31}, "band_edges_from_the_vacuum_eV": {"r²SCAN+rVV10": {"highest_filled": -4.45, "lowest_empty": -3.48}, "HSE06-D3(BJ)": {"highest_filled": -4.6, "lowest_empty": -3.28}}, "dipole_e_Å": 0.07, "positions_Å": "Al5 2.02 5.76 24.28; Ge14 2.02 3.39 23.89; Ge17 -0.03 6.95 23.89; Ge18 4.07 6.95 23.89"}, {"state": "H₂ in the gas", "formula": "H₂", "bonded_neighbours_Å": {"H1": "H2 0.74"}, "loewdin_charges_e": {"H1": 0.04, "mean of all atoms": 0.04}, "homo_lumo_gap_eV": {"r²SCAN+rVV10": 10.91, "HSE06-D3(BJ)": 11.48}}]}, "run_times": ["r²SCAN+rVV10 relaxation in our DFT code, with the learned potential PET-MAD choosing the steps, 5 runs (126 atoms): 204 to 1,096 s each on 32 vCPUs (AMD EPYC, Intel Xeon).", "r²SCAN+rVV10 single point in our DFT code, with a search for lower electronic states, 5 runs (126 atoms): 180 to 207 s each on 32 vCPUs (AMD EPYC).", "r²SCAN+rVV10 relaxation in our DFT code, with the learned potential PET-MAD choosing the steps (125 atoms): 189 s on 16 vCPUs (Intel Xeon).", "r²SCAN+rVV10 single point in our DFT code, with a search for lower electronic states (125 atoms): 509 s on 16 vCPUs (Intel Xeon).", "r²SCAN+rVV10 relaxation of a molecule in our DFT code, with the learned potential PET-MAD choosing the steps (2 atoms): 15 s on 8 vCPUs (AMD EPYC).", "r²SCAN+rVV10 single point of a molecule in our DFT code, with a search for lower electronic states (2 atoms): 18 s on 8 vCPUs (AMD EPYC).", "rev-vdW-DF2 single point in our DFT code, with a search for lower electronic states, 5 runs (126 atoms): 123 to 674 s each on 32 vCPUs (AMD EPYC, Intel Xeon).", "RPBE single point in our DFT code, with a search for lower electronic states, 5 runs (126 atoms): 106 to 172 s each on 32 vCPUs (AMD EPYC, Intel Xeon).", "HSE06-D3(BJ) single point in our DFT code, with a search for lower electronic states, 6 runs (125 to 126 atoms): 35 to 39 s each on one H100.", "rev-vdW-DF2 single point in our DFT code, with a search for lower electronic states (125 atoms): 258 s on 16 vCPUs (AMD EPYC).", "RPBE single point in our DFT code, with a search for lower electronic states (125 atoms): 244 s on 16 vCPUs (AMD EPYC).", "rev-vdW-DF2 single point of a molecule in our DFT code, with a search for lower electronic states (2 atoms): 9 s on 8 vCPUs (AMD EPYC).", "RPBE single point of a molecule in our DFT code, with a search for lower electronic states (2 atoms): 6 s on 8 vCPUs (AMD EPYC).", "HSE06-D3(BJ) single point of a molecule in our DFT code, with a search for lower electronic states (2 atoms): 9 s on 8 vCPUs (AMD EPYC).", "ωB97M-V single point of a molecule in our DFT code, with a search for lower electronic states (2 atoms): 22 s on 8 vCPUs (AMD EPYC)."]}